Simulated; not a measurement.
{"formula": "BiNi2Te3", "space_group": "P-3m1", "property": "electric field gradients and quadrupole couplings", "method": {"name": "r²SCAN+rVV10", "program": "our DFT code", "known_error": "In our tests on 74 crystals, 83 quadrupole couplings of various elements lay typically 10% from the measured ones, and within 25% four times in five, though small ones can be far off."}, "notes": ["The gradients are for atoms at rest. Vzz is the tensor's principal value of largest size. A coupling is the size of eQVzz/h, for the isotope's tabulated quadrupole moment Q (Stone, IAEA, INDC(NDS)-0833, 2021, and for Bi arXiv:2503.19488). A site's number counts its element's sites in the structure's order. The gradients are calculated with harder PAW data than usual, which can change the gradients at elements other than Bi by about a tenth.", "Spin–orbit coupling is left out, which can move the gradients at and beside Bi and Te. In our tests it moved some heavy elements' by next to nothing, and Bi's in Bi₂Se₃ by over half."], "caution": "Some of these results are doubtful; see the notes after them.", "values": {"sites": {"Bi": {"Vzz_1e21_V_per_m2": 25.8, "asymmetry": 0.0, "Vzz_axis": "along c", "isotope": "209Bi", "quadrupole_coupling_size_MHz": 263, "highest_NQR_line_MHz": 43.9}, "Ni1": {"Vzz_1e21_V_per_m2": null}, "Ni2": {"Vzz_1e21_V_per_m2": -1.91, "asymmetry": 0.43, "isotope": "61Ni", "quadrupole_coupling_size_MHz": 7.46, "highest_NQR_line_MHz": 3.84}, "Te": {"Vzz_1e21_V_per_m2": -5.66, "asymmetry": 0.81}}}, "structure": {"cell": {"a": 7.719, "c": 5.37}, "sites": [["Bi", "2d", "1/3", "2/3", 0.2796], ["Ni", "1a", 0, 0, 0], ["Ni", "3e", 0.5, 0, 0], ["Te", "6i", 0.1714, 0.8286, 0.7654]], "relaxed_in": "r²SCAN+rVV10", "starting_structure": "a calculated one from the Alexandria database"}, "ground_state": {"method": "r²SCAN+rVV10", "program": "our DFT code", "energy_above_hull_meV_per_atom": 16, "magnetic_order": "none"}, "notes_on_the_results": {"notes": ["In 10²¹ V/m², Vzz comes out as −0.2 (asymmetry 0.00) at Ni1. That isn't given as a value, since it changes much with the k-points.", "At Bi, a coarser mesh of k-points changes the gradient by 5%.", "By Löwdin's projections, Bi's p orbital along the axis of Vzz holds 0.97 electrons, and the two across it 1.08 each on average. These counts move charge from anions to cations, so they compare only between sites with like neighbours, and to about 0.03 electron. In our tests an imbalance of under 0.2 electron followed the gradient poorly.", "The gradient at Ni2 is less sure than the known error says. In our repeats of gradients over 0.3 × 10²¹ V/m² that passed our other checks, our DFT code's and VASP's sizes differed by over a quarter at 17 of 48 sites of Ni and 12 of 44 of Ir, against 4% of all others.", "At Ni2 and Te, a coarser mesh of k-points may change the gradient by up to a quarter, or by 0.04 × 10²¹ V/m² where it is small.", "Where the asymmetry is near 1, Vzz's sign and axis say little.", "The remaining notes are on the crystal's structure and ground state.", "The crystal lies 16 meV per atom above another structure of this formula, one built by analogy with a form of Ni₂Te₃Se, in space group C2/m."]}, "run_times": {"this_property": ["Our DFT code, r²SCAN+rVV10 single point with electric field gradients, 2 runs (12 atoms, 800 eV cutoff): 41 s (432 k-points) and 65 s (900 k-points) on 16 vCPUs (AMD EPYC).", "Our DFT code, r²SCAN+rVV10 single point (12 atoms, 432 k-points): 22 s on 16 vCPUs (AMD EPYC).", "Together these used 34 vCPU-minutes."]}}